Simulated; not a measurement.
{"formula": "Ra3Te2Se", "space_group": "P-3m1", "property": "relaxed structure and formation energy", "method": {"name": "r²SCAN+rVV10", "program": "dft", "known_error": "On compounds with a large volume per atom in our tests, it missed measured formation enthalpies by 0.06 eV per atom and volumes by 1.7% on average."}, "notes": ["A learned potential took the relaxation's first steps, and DFT finished it. No distortion of lower symmetry was looked for, except any that an order of spins or orbitals brings, so the crystal may be unstable against one.", "The values with spin–orbit coupling rest on a further run, with no atom moved. All the others leave it out.", "The hull is built from a list of measured and predicted phases of these elements, in the same method. Most of those were relaxed by a learned potential and then loosely by DFT, which in a few left the potential's cell as it was.", "A label such as Ra1 counts that element's sites, in the structure's order.", "The formation energy is relative to bcc Ra, trigonal Te and trigonal Se.", "Our list of phases has no other structure of this formula, so none was compared.", "Nearly all the compounds of Ra from which the hull is built are copies of like elements' compounds, so a missing competing phase is likelier than usual.", "Radium has no stable isotope, so this crystal is radioactive.", "The gap in r²SCAN+rVV10 is typically 20 to 30% too narrow, by our tests.", "With spin–orbit coupling a gap in r²SCAN+rVV10 is usually too narrow, so it needn't be nearer the real one than the gap without."], "values": {"formation_energy_eV_per_atom": -2.07, "energy_above_hull_meV_per_atom": 10, "cohesive_energy_eV_per_atom": 4.19, "band_gap_eV": 2.18, "gap_is_direct": false, "least_direct_gap_eV": 2.37, "density_g_per_cm3": 6.33, "volume_Å3_per_atom": 44.27, "magnetic_order": "none", "formation_energy_with_spin_orbit_eV_per_atom": -2.067, "band_gap_with_spin_orbit_eV": 1.92, "least_direct_gap_with_spin_orbit_eV": 2.08, "dimensions_of_bonding": 3, "is_polar": false, "nearest_neighbours_Å": {"Ra–Se": 3.45, "Ra–Te": 3.58}, "neighbours": {"Ra1": "6 Te at 3.58 Å [RaTe₆ octahedron]", "Ra2": "3 Se at 3.45 Å and 3 Te at 3.58 Å [RaSe₃Te₃ octahedron]", "Te": "6 Ra at 3.58 Å", "Se": "6 Ra at 3.45 Å"}, "lowest_mixture_of_other_formulas": [{"formula": "RaTe", "space_group": "Fm-3m", "share_of_atoms": 0.667, "formation_energy_eV_per_atom": -1.994, "structure_is_by_analogy": true}, {"formula": "RaSe", "space_group": "Fm-3m", "share_of_atoms": 0.333, "formation_energy_eV_per_atom": -2.251, "structure_is_by_analogy": true}], "energy_above_that_mixture_meV_per_atom": 10}, "structure": {"cell": {"a": 4.999, "c": 12.273}, "sites": [["Ra", "1a", 0, 0, 0], ["Ra", "2d", "1/3", "2/3", 0.3463], ["Te", "2d", "1/3", "2/3", 0.8269], ["Se", "1b", 0, 0, 0.5]], "relaxed_in": "r²SCAN+rVV10", "before_relaxation": {"source": "a guess, made by putting other elements into another crystal's structure, with its cell estimated from like compounds, by learned potentials and a fit to DFT's volumes", "space_group": "P-3m1", "cell": {"a": 5.031, "c": 12.321}, "sites": [["Ra", "1a", 0, 0, 0], ["Ra", "2d", "1/3", "2/3", 0.3451], ["Te", "2d", "1/3", "2/3", 0.8272], ["Se", "1b", 0, 0, 0.5]]}}, "notes_on_the_results": {"notes": ["Through its 6 Te, Ra1 shares edges with 12 Ra, and corners with 6 Ra (Ra–Te–Ra 180°). Through its 3 Te and 3 Se, Ra2 shares edges with 12 Ra, and corners with 6 Ra (Ra–Se/Te–Ra 180°).", "The relaxed crystal is itself among the listed phases, one built by analogy with a form of Ba₃Te₂Se.", "No moments survive from a start with parallel spins.", "The band gap is indirect, from Γ to M. The least direct gap lies at M."]}, "run_times": {"relaxation_and_ground_state": ["The learned potential PET-MAD, first guess at the structure, which DFT may not use (6 atoms): 16 s on 4 vCPUs (AMD EPYC).", "r²SCAN+rVV10 single point, 2 runs (6 atoms): 25 s (36 k-points) and 49 s (50 k-points, spin-polarised) on 4 vCPUs (Intel Xeon).", "r²SCAN+rVV10 relaxation (6 atoms, 50 k-points, 8 steps): 2.4 min on 4 vCPUs (Intel Xeon).", "r²SCAN+rVV10 relaxation (6 atoms, 144 k-points, 3 steps): 14 s on 16 vCPUs (AMD EPYC).", "r²SCAN+rVV10 single point with band energies, 2 runs (6 atoms, 50 k-points): 29 s (bands at 20 k-points) and 48 s (bands at 51 k-points) on 4 vCPUs (Intel Xeon).", "r²SCAN+rVV10+SOC single point with band energies, 2 runs (6 atoms, 36 k-points): 29 s (bands at 10 k-points) and 3.4 min (with a search for the band edges over many further k-points) on 16 vCPUs (Intel Xeon).", "Together these used 86 vCPU-minutes."]}}